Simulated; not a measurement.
{"material": "amorphous SiO₂/largely crystalline HfO₂ with an oxide layer of 50% In and 50% La, at 10.9×10¹⁴ cations/cm²", "family": "thinner and thicker dipole layers between amorphous silica and largely crystalline hafnia", "design": {"dopant": "In", "codopant": "La", "share": 50, "cations": 12}, "added_cations_1e14_per_cm2": {"In": 5.44, "La": 5.44}, "method": "Learned potentials made this structure. NEP89 quenched the two films, and PET-MAD relaxed them, and then, with every mass set to 25 u, melted the middle of the stack at 5000 K, held it at 3200 K for 4.5 ps, cooled it to 1400 K in 9 ps and then to 100 K, and relaxed it. r²SCAN at 500 eV (PAW, Γ point, dipole correction) then relaxed it for up to 12 steps, towards 0.12 eV/Å. Atoms tagged 0 stayed where the potentials put them, and those tagged 2 moved as one body. The undoped stacks' and crystalline oxides' values were calculated beforehand in the DFT code, with the same PAW files. A threshold shift is the vacuum step of a blank, which is the same stack with a layer of HfO₂, less this stack's. The blank's layer has as many cations as this one. What HSE06 adds to the blank is taken from a blank with eight. No cell was tested for whether bonds still join the silica to the hafnia.", "check_against_measurements": "At this dose the method failed its check. With La, Al and Y, mean shifts from the blank were 0.37 V off, where predicting no shift gives 0.29, though the three came out in the measured order. From the stack with no layer, which wasn't the check's zero, they were 0.20 V off. The measured values were interpolated or scaled from other doses, and the other elements and quantities are unchecked at this one. No measured shift was compared for In. Measured with La alone, in other stacks: −55 mV for each 10¹⁴/cm² (Suarez-Segovia et al., IEEE Electron Device Letters), and −0.35 V from a cap of unknown dose (Sato et al., VLSI Symposium 2008).", "limits": "There is no silicon channel, gate metal or fixed charge, and the layer was put at the interface by hand. The potentials have no explicit long-range electrostatics. PET-MAD's energies favour large dipoles more than r²SCAN's do, so it probably exaggerates differences between layers. The slab's free faces can set its gap. The melt's height is fixed by an assumed volume for each oxide, which the added thickness mostly repeats.", "note": "This is one small glass. Its step scatters from glass to glass by 0.6 to 1.2 V, depending on the layer, so only the mean of many is a prediction. A state's shares are as the DFT code divides it among the atoms, and another division would give other shares.", "zero_of_the_shifts": "The blank only adds HfO₂ to HfO₂, which should shift nothing, yet its vacuum step lies 0.41 ± 0.05 V from that of the stack with no layer, for an unknown cause. So the zero of these shifts is unsure by about that much, and those from the blank were mostly more negative than the measured ones.", "threshold_shift_of_all_cells_V": {"mean": -0.712, "standard_error": 0.066, "cells": 126, "mean_from_the_stack_with_no_layer": -0.309}, "r2SCAN": {"vacuum_step_hafnia_less_silica_eV": -1.141, "slab_gap_eV": 3.064, "highest_filled_state_shares": {"Si": 0.0, "O": 0.96, "Hf": 0.02, "In": 0.01, "La": 0.01}, "lowest_empty_state_shares": {"Si": 0.04, "O": 0.54, "Hf": 0.04, "In": 0.35, "La": 0.03}, "threshold_shift_V": -0.472, "largest_force_left_eV_per_angstrom": 0.115, "dopants": {"In": {"effective_coordination_number": 4.98, "oxygen_bond_angstrom": 2.143, "share_of_its_oxygens_on_Si": 0.3, "share_of_its_oxygens_on_Hf": 0.67}, "La": {"effective_coordination_number": 5.52, "oxygen_bond_angstrom": 2.439, "share_of_its_oxygens_on_Si": 0.2, "share_of_its_oxygens_on_Hf": 0.8}}, "Si_O_Si_bridges": 42, "oxygens_on_one_Si": 12, "O_O_bonds": 0}, "structure_from_the_learned_potentials": {"cell_angstrom": [10.5, 10.5, 31.0], "elements": "Si O Si O O Si Si O Si O O O O Si O Si O O O O Si O Si O O Si Si Si O O O O Si O O Si O O O Si O O O Si O Si O O O O O O O Si Si O O O O O O O Si Si Si O Si O O Si O O Hf Hf Hf Hf Hf O O O Hf Hf O Hf Hf O O O O O O Hf O O O O O O Hf Hf O Hf O O O O O O Hf O O O Hf O Hf O Hf Hf O O O O O Hf O Hf O O O O O Hf Hf O Hf Hf O O O O O O O O In O O La O La O La In In O O In In O La O La O O O In O O O O La O O O", "tags": "111100101001000000000101111000010101001010100010101100110001111111110011222122222111221121121212111112121112121222121121221212121221122121112122111111111111111111111111111111", "positions_angstrom": [[7.02, 4.76, 9.232], [7.334, 0.562, 13.069], [1.05, 0.892, 11.963], [7.907, 9.365, 19.27], [0.617, 8.298, 5.923], [5.634, 7.336, 8.603], [4.596, 3.281, 10.86], [6.863, 6.361, 9.053], [8.006, 7.716, 13.95], [8.092, 10.269, 7.999], [0.619, 5.64, 6.058], [4.8, 7.794, 9.883], [3.835, 1.949, 5.432], [0.667, 4.243, 6.888], [4.625, 6.351, 7.777], [8.202, 0.136, 6.404], [4.425, 3.103, 7.674], [7.179, 9.641, 5.592], [0.771, 4.534, 8.487], [8.822, 2.155, 8.633], [4.677, 1.736, 8.512], [5.707, 4.105, 10.019], [8.435, 2.931, 7.266], [2.404, 8.748, 10.023], [6.777, 4.774, 12.563], [3.102, 3.158, 12.791], [2.673, 10.22, 14.247], [1.352, 7.004, 6.518], [7.817, 1.752, 6.281], [5.42, 7.312, 5.431], [9.778, 3.491, 6.566], [10.342, 8.8, 10.549], [3.579, 0.453, 6.075], [7.836, 2.644, 11.927], [2.006, 3.444, 6.456], [3.301, 7.468, 10.496], [9.753, 10.49, 5.924], [1.272, 7.04, 8.152], [5.375, 3.732, 15.647], [5.799, 8.831, 5.997], [4.057, 9.397, 13.962], [2.869, 7.014, 5.97], [1.732, 10.253, 12.89], [7.788, 0.97, 9.047], [6.238, 1.427, 8.836], [0.658, 9.84, 6.42], [8.234, 4.602, 10.269], [2.009, 0.063, 5.866], [10.432, 6.283, 10.415], [0.725, 9.852, 8.029], [8.093, 0.454, 10.531], [6.616, 8.108, 13.15], [3.978, 0.544, 7.653], [3.627, 3.347, 6.278], [10.354, 7.488, 11.576], [1.154, 0.515, 10.384], [5.976, 8.555, 7.59], [4.214, 4.76, 5.679], [7.401, 4.099, 7.789], [1.131, 7.326, 12.494], [9.091, 7.576, 12.697], [4.033, 2.058, 9.962], [8.191, 4.259, 11.844], [1.087, 5.927, 9.326], [8.386, 1.088, 11.989], [3.434, 4.207, 11.529], [1.014, 9.553, 9.661], [9.505, 4.56, 12.645], [4.566, 9.791, 5.514], [4.319, 6.324, 6.174], [9.962, 1.066, 12.347], [2.561, 6.103, 10.0], [6.943, 4.446, 24.037], [9.531, 2.693, 25.136], [4.28, 9.696, 25.129], [9.149, 4.958, 18.412], [9.533, 9.693, 25.133], [8.384, 0.947, 25.561], [5.534, 6.194, 23.553], [2.812, 6.195, 23.748], [1.697, 4.446, 24.04], [4.566, 7.436, 18.651], [8.73, 7.024, 18.133], [8.502, 0.863, 19.197], [9.53, 6.192, 25.135], [5.574, 4.449, 25.512], [10.01, 8.225, 20.696], [2.249, 0.989, 17.289], [0.324, 7.948, 25.502], [2.518, 7.478, 18.27], [2.214, 3.539, 16.892], [1.697, 7.946, 24.032], [7.826, 6.359, 14.853], [8.382, 4.446, 25.564], [1.905, 9.273, 15.333], [0.323, 4.442, 25.51], [2.929, 1.245, 14.631], [6.865, 7.591, 21.809], [6.731, 2.44, 16.836], [0.761, 2.486, 18.006], [1.837, 0.99, 21.989], [6.946, 7.941, 24.034], [6.287, 6.476, 19.582], [2.81, 2.698, 23.752], [1.865, 9.972, 19.792], [1.456, 4.263, 21.871], [0.692, 5.27, 18.765], [0.285, 2.688, 23.554], [2.765, 2.784, 21.356], [8.064, 6.192, 23.742], [1.868, 8.29, 21.958], [5.531, 2.704, 23.552], [6.947, 0.946, 24.034], [2.81, 9.697, 23.74], [8.186, 7.492, 20.16], [5.573, 0.948, 25.501], [3.641, 2.551, 15.934], [0.545, 9.895, 21.298], [8.384, 7.939, 25.561], [6.948, 4.311, 21.845], [8.059, 2.698, 23.747], [3.133, 7.95, 25.559], [9.091, 5.571, 20.402], [4.28, 2.698, 25.138], [4.54, 9.41, 19.127], [1.694, 0.946, 24.034], [9.581, 2.985, 19.336], [3.133, 0.944, 25.56], [6.964, 1.135, 21.961], [0.282, 9.697, 23.548], [5.574, 7.946, 25.505], [5.567, 5.933, 21.37], [5.908, 5.694, 16.23], [3.133, 4.449, 25.569], [4.282, 6.196, 25.138], [5.991, 2.553, 21.122], [5.533, 9.692, 23.545], [7.907, 2.967, 15.162], [4.808, 2.099, 17.602], [10.182, 0.716, 18.042], [0.289, 6.191, 23.555], [9.619, 0.774, 20.923], [0.324, 0.941, 25.508], [8.056, 9.693, 23.752], [2.118, 5.594, 17.275], [4.302, 1.375, 20.797], [5.933, 7.692, 17.063], [9.46, 3.282, 21.567], [4.39, 4.081, 21.205], [3.985, 9.426, 21.466], [3.769, 7.184, 12.031], [9.64, 4.714, 14.897], [6.045, 9.923, 14.227], [7.62, 8.877, 17.208], [4.003, 7.045, 20.694], [2.05, 2.573, 19.577], [6.436, 2.648, 13.773], [5.521, 6.402, 12.725], [7.534, 0.615, 17.306], [2.537, 7.125, 14.186], [1.018, 6.132, 15.619], [1.188, 9.389, 17.561], [10.02, 3.737, 16.964], [7.003, 2.272, 19.41], [1.855, 2.277, 12.263], [3.653, 0.845, 18.818], [4.299, 5.716, 17.437], [7.331, 4.486, 17.375], [8.001, 8.964, 15.075], [3.045, 3.825, 14.212], [1.193, 6.412, 20.733], [5.674, 1.25, 15.213], [4.745, 2.5, 12.397], [4.832, 6.272, 14.646]]}, "structure_after_r2SCAN": {"cell_angstrom": [10.5, 10.5, 31.0], "elements": "Si O Si O O Si Si O Si O O O O Si O Si O O O O Si O Si O O Si Si Si O O O O Si O O Si O O O Si O O O Si O Si O O O O O O O Si Si O O O O O O O Si Si Si O Si O O Si O O Hf Hf Hf Hf Hf O O O Hf Hf O Hf Hf O O O O O O Hf O O O O O O Hf Hf O Hf O O O O O O Hf O O O Hf O Hf O Hf Hf O O O O O Hf O Hf O O O O O Hf Hf O Hf Hf O O O O O O O O In O O La O La O La In In O O In In O La O La O O O In O O O O La O O O", "tags": "111100101001000000000101111000010101001010100010101100110001111111110011222122222111221121121212111112121112121222121121221212121221122121112122111111111111111111111111111111", "positions_angstrom": [[7.066, 4.771, 9.228], [7.5, 0.679, 13.072], [1.175, 0.97, 11.878], [8.308, 9.592, 19.151], [0.617, 8.298, 5.923], [5.634, 7.336, 8.603], [4.659, 3.283, 10.844], [6.863, 6.361, 9.053], [8.179, 7.83, 13.875], [8.092, 10.269, 7.999], [0.619, 5.64, 6.058], [4.815, 7.835, 9.863], [3.835, 1.949, 5.432], [0.667, 4.243, 6.888], [4.625, 6.351, 7.777], [8.202, 0.136, 6.404], [4.425, 3.103, 7.674], [7.179, 9.641, 5.592], [0.771, 4.534, 8.487], [8.822, 2.155, 8.633], [4.677, 1.736, 8.512], [5.787, 4.09, 10.019], [8.435, 2.931, 7.266], [2.453, 8.763, 9.983], [6.95, 4.84, 12.516], [3.231, 3.153, 12.807], [2.897, 10.371, 14.079], [1.352, 7.004, 6.518], [7.817, 1.752, 6.281], [5.42, 7.312, 5.431], [9.778, 3.491, 6.566], [10.402, 8.869, 10.519], [3.579, 0.453, 6.075], [8.006, 2.704, 11.837], [2.006, 3.444, 6.456], [3.325, 7.473, 10.491], [9.753, 10.49, 5.924], [1.272, 7.04, 8.152], [5.663, 3.877, 15.562], [5.799, 8.831, 5.997], [4.259, 9.519, 13.8], [2.869, 7.014, 5.97], [1.915, 10.335, 12.764], [7.788, 0.97, 9.047], [6.238, 1.427, 8.836], [0.658, 9.84, 6.42], [8.331, 4.658, 10.201], [2.009, 0.063, 5.866], [10.485, 6.326, 10.401], [0.725, 9.852, 8.029], [8.128, 0.461, 10.524], [6.801, 8.21, 13.062], [3.978, 0.544, 7.653], [3.627, 3.347, 6.278], [10.488, 7.554, 11.522], [1.261, 0.581, 10.302], [5.976, 8.555, 7.59], [4.214, 4.76, 5.679], [7.401, 4.099, 7.789], [1.334, 7.437, 12.337], [9.287, 7.616, 12.68], [4.057, 2.061, 9.966], [8.347, 4.314, 11.775], [1.123, 5.924, 9.318], [8.517, 1.145, 11.937], [3.514, 4.206, 11.517], [1.081, 9.597, 9.635], [9.676, 4.617, 12.551], [4.566, 9.791, 5.514], [4.319, 6.324, 6.174], [10.091, 1.082, 12.273], [2.604, 6.1, 9.975], [7.428, 4.715, 23.837], [10.015, 2.962, 24.936], [4.764, 9.964, 24.929], [9.538, 5.185, 18.263], [10.017, 9.962, 24.933], [8.868, 1.216, 25.361], [6.018, 6.463, 23.353], [3.297, 6.464, 23.548], [2.181, 4.715, 23.84], [4.947, 7.632, 18.499], [9.122, 7.268, 17.97], [8.878, 1.077, 19.064], [10.014, 6.461, 24.935], [6.059, 4.718, 25.312], [10.484, 8.489, 20.473], [2.624, 1.183, 17.08], [0.808, 8.217, 25.302], [2.884, 7.7, 18.106], [2.599, 3.723, 16.819], [2.181, 8.216, 23.832], [7.976, 6.476, 14.776], [8.867, 4.715, 25.364], [2.136, 9.465, 15.205], [0.808, 4.71, 25.31], [3.179, 1.42, 14.379], [7.307, 7.867, 21.63], [7.029, 2.626, 16.801], [1.136, 2.671, 17.854], [2.295, 1.241, 21.798], [7.43, 8.21, 23.834], [6.724, 6.727, 19.417], [3.294, 2.967, 23.552], [2.306, 10.248, 19.589], [1.948, 4.538, 21.681], [1.063, 5.514, 18.607], [0.77, 2.957, 23.354], [3.216, 3.027, 21.164], [8.549, 6.461, 23.542], [2.342, 8.566, 21.763], [6.015, 2.973, 23.353], [7.431, 1.215, 23.834], [3.294, 9.966, 23.541], [8.635, 7.734, 20.01], [6.057, 1.216, 25.301], [3.933, 2.633, 15.82], [1.004, 10.157, 21.118], [8.868, 8.208, 25.361], [7.404, 4.562, 21.646], [8.543, 2.967, 23.547], [3.618, 8.219, 25.359], [9.505, 5.818, 20.24], [4.765, 2.966, 24.938], [4.963, 9.61, 18.966], [2.178, 1.215, 23.834], [9.969, 3.208, 19.172], [3.618, 1.213, 25.36], [7.489, 1.448, 21.72], [0.766, 9.966, 23.348], [6.058, 8.215, 25.305], [6.015, 6.161, 21.188], [6.211, 5.849, 16.086], [3.617, 4.718, 25.369], [4.766, 6.466, 24.938], [6.429, 2.818, 20.896], [6.017, 9.961, 23.346], [8.152, 3.06, 15.061], [5.12, 2.304, 17.539], [10.539, 0.904, 17.904], [0.773, 6.46, 23.355], [10.076, 1.012, 20.747], [0.808, 1.21, 25.308], [8.54, 9.962, 23.552], [2.485, 5.774, 17.115], [4.755, 1.611, 20.65], [6.255, 7.885, 16.893], [9.915, 3.523, 21.388], [4.85, 4.323, 20.995], [4.482, 9.639, 21.3], [3.898, 7.152, 11.984], [9.81, 4.819, 14.799], [6.219, 10.023, 14.19], [7.947, 9.068, 17.094], [4.423, 7.25, 20.532], [2.413, 2.775, 19.437], [6.623, 2.741, 13.723], [5.706, 6.489, 12.646], [7.876, 0.793, 17.193], [2.723, 7.268, 14.087], [1.254, 6.291, 15.529], [1.496, 9.548, 17.418], [10.402, 3.922, 16.821], [7.388, 2.536, 19.146], [1.923, 2.369, 12.232], [3.986, 1.003, 18.69], [4.652, 5.884, 17.382], [7.714, 4.706, 17.203], [8.228, 9.084, 14.96], [3.256, 3.933, 14.179], [1.66, 6.669, 20.543], [5.839, 1.356, 15.183], [4.885, 2.532, 12.368], [5.026, 6.414, 14.572]]}, "run_times": ["melt and quench of 2 cells with the learned potential PET-MAD, 64 runs (174 atoms): 2,218 to 4,965 s each on 4 vCPUs (AMD EPYC, Intel Xeon).", "r²SCAN relaxation, 128 runs (174 atoms): 149 to 1,180 s each on 16 vCPUs (AMD EPYC, Intel Xeon).", "HSE06 single point, 4 runs (174 atoms): 470 to 795 s each on 16 vCPUs (AMD EPYC, Intel Xeon)."]}